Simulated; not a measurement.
{"formula": "K2LiV5O14·5H2O", "space_group": "P-1", "property": "band gap", "method": {"name": "HSE06, without phonons or spin–orbit coupling, but for the values that name the coupling", "program": "dft", "known_error": "In our tests on 25 oxides of early transition metals to which it gave 2 to 4 eV, HSE06 missed the measured gap, mostly an edge of absorption, by 0.4 eV on average, and was usually too wide."}, "notes": ["Coordinates of k are in the reciprocal axes of the conventional cell."], "values": {"band_gap_eV": 3.73, "gap_type": "direct", "valence_top_at": "zone-boundary point k = (0, 0, 0.5)", "conduction_bottom_at": "zone-boundary point k = (0, 0, 0.5)", "least_direct_gap_eV": 3.73, "band_gap_with_spin_orbit_eV": 3.72}, "structure": {"cell": {"a": 8.427, "b": 10.04, "c": 10.807, "alpha": 69.11, "beta": 87.24, "gamma": 67.45}, "sites": [["K", "2i", 0.1762, 0.2135, 0.4823], ["K", "2i", 0.2545, 0.8185, 0.9253], ["Li", "2i", 0.0603, 0.3399, 0.1283], ["V", "2i", 0.1681, 0.7922, 0.2733], ["V", "2i", 0.31, 0.4971, 0.5187], ["V", "2i", 0.3767, 0.7929, 0.5014], ["V", "2i", 0.4682, 0.1989, 0.7704], ["V", "2i", 0.4717, 0.5054, 0.2494], ["O", "2i", 0.0248, 0.1072, 0.7971], ["O", "2i", 0.0235, 0.4809, 0.2437], ["O", "2i", 0.0461, 0.7973, 0.7265], ["O", "2i", 0.0794, 0.1958, 0.0269], ["O", "2i", 0.1227, 0.6261, 0.4268], ["O", "2i", 0.1715, 0.8738, 0.4029], ["O", "2i", 0.1831, 0.485, 0.9879], ["O", "2i", 0.2478, 0.6371, 0.1999], ["O", "2i", 0.2639, 0.3616, 0.6477], ["O", "2i", 0.299, 0.8882, 0.1721], ["O", "2i", 0.3107, 0.1977, 0.2435], ["O", "2i", 0.3185, 0.6183, 0.6219], ["O", "2i", 0.3431, 0.8949, 0.5927], ["O", "2i", 0.3863, 0.0902, 0.8713], ["O", "2i", 0.3942, 0.376, 0.4138], ["O", "2i", 0.4316, 0.6244, 0.3942], ["O", "2i", 0.4419, 0.3544, 0.8393], ["O", "2i", 0.4842, 0.8783, 0.3657], ["O", "2i", 0.5006, 0.6016, 0.8387], ["H", "2i", 0.0033, 0.0929, 0.3273], ["H", "2i", 0.0786, 0.4596, 0.7239], ["H", "2i", 0.1036, 0.2147, 0.9355], ["H", "2i", 0.1005, 0.5351, 0.2336], ["H", "2i", 0.1405, 0.7461, 0.6824], ["H", "2i", 0.1686, 0.094, 0.0753], ["H", "2i", 0.2634, 0.4868, 0.0478], ["H", "2i", 0.2593, 0.4309, 0.9351], ["H", "2i", 0.3795, 0.0865, 0.2799], ["H", "2i", 0.3932, 0.2456, 0.2328]], "relaxed_in": "r²SCAN", "starting_structure": "a calculated one from the Materials Project"}, "ground_state": {"method": "r²SCAN", "program": "dft", "energy_above_hull_meV_per_atom": 6, "band_gap_eV": 2.61, "magnetic_order": "none"}, "notes_on_the_results": {"notes": ["The conduction bands are as low at the zone-boundary point k = (0.5, 0.5, 0.5), to within 0.01 eV.", "The gap with spin–orbit coupling is HSE06's, less the 0.01 eV that the coupling takes from the gap in r²SCAN on this structure."]}, "run_times": {"this_property": ["HSE06 single point with band energies (74 atoms, 12 k-points, bands at 6 k-points): 55 s on 32 vCPUs (AMD EPYC).", "r²SCAN+SOC single point with band energies (74 atoms, 18 k-points, with a search for the band edges over many further k-points): 54 s on 16 vCPUs (AMD EPYC).", "Together these used 44 vCPU-minutes.", "Of these, the runs added for a study of the band edges with spin–orbit coupling (methods run: r²SCAN+SOC) used 14 vCPU-minutes.", "A calculation may also rest on runs that weren't added for it."]}}